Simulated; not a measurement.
{"fragment": "CCHCHCCCH2CH2CO", "formula": "C8H6O", "face": "Ir(211)", "about": "Part of a network of reactions for the thermal atomic layer deposition of Ir on itself. The slab was cut from the crystal at rev-vdW-DF2's lattice (a = 3.859 Å), and is 8.5 Å thick, with its lowest 50% of atoms held. It has (111) terraces three atoms wide, between (100) steps. In rev-vdW-DF2's tests of this slab with Cl, CO and an adatom, a finer k-mesh than the energies' moved an energy of adsorption by up to 0.008 eV (0.4%), a wider cell (where the site was the same) by 0.009 eV (0.5%), and more held layers by 0.02 eV (1.2%), where the percentages are of those energies' mean size.", "method": "Plane-wave PAW DFT. rev-vdW-DF2 made the structures and vibrations, from starts that learned potentials proposed, and r²SCAN+rVV10, optB88-vdW and RPBE are single points on those structures. optB88-vdW is close kin to rev-vdW-DF2, so their agreement shows little, and RPBE has no dispersion, so it binds large fragments too weakly. A star marks what is adsorbed. Each fragment is alone in its cell on a clean face, where a film that grows is crowded and rough. Energies are electronic, with no zero-point energy unless they say so. The slab is Ir72, with its lowest 36 atoms held, in a cell of 1.09 nm² by 25 Å, with a dipole correction. Its k-mesh is 2×2 shifted for structures and 3×3 shifted for energies, which are extrapolated from a Gaussian smearing of 0.2 eV. Each energy had a search for lower electronic states. rev-vdW-DF2's also tested for a magnet, and the other methods have spin only where it found one. Free molecules and solids were relaxed in rev-vdW-DF2 too, in cells and meshes of their own, and each method has one cutoff for them and the slab. Atoms count as bonded within 1.22 times the sum of their covalent radii plus 0.1 Å, and hollows of different stacking aren't told apart. Wavenumbers are with the slab held still, so by the reduced mass the stretch of a bond to one of its atoms is too low, by up to about half where that atom is much the lighter.", "search": "The learned potential PET-MAD relaxed 112 starts, which were made by docking it at random sites. It then tried 96 changes to the lowest. Another learned potential relaxed 144 more starts. DFT relaxed 5 of the proposed structures.", "known_errors": ["Against 9 binding energies of H, O and small molecules on Ru, Rh and Ir, derived from measurements, the mean absolute error was 0.33 eV (29% of the mean size) in rev-vdW-DF2, 0.49 (43%) in r²SCAN+rVV10, 0.33 (29%) in optB88-vdW and 0.29 (25%) in RPBE. In rev-vdW-DF2, all of them were too strong. RPBE's error is mostly that of NH₃ and two alkanes, which it binds too weakly or not at all. In rev-vdW-DF2, 7 differences between them of over 0.2 eV (0.61 on average) were 25% off, and 100% had the right sign. So rev-vdW-DF2 missed our pass mark (0.2 eV and 25%, with differences under 50% off and 85% right in sign). Trends between faces are barely tested. No measured case had a halogen, a precursor or a large ligand, or was on Mo or a compound.", "A random 75 early fragments were searched again, about three times as hard and from another seed. In rev-vdW-DF2 that found a state over 0.1 eV lower (3% of a mean formation energy) in 6 of them, by at most 0.8 eV. The larger ones among them had had about 50 to 65 starts on PET-MAD, where later ones have 112."], "first_starts_that_became_something_else_on_PET-MAD": {"cyclo[C(O)CH(CHC)CCCH2CH2]*": 4, "cyclo[CCH(CCCH2CH2CO)CH]*": 2, "cyclo[C(CH2CH2CO)CCHCHC]*": 1, "cyclo[C(O)CCHCHCCCH2CH2]*": 1, "others": 3}, "formation_energy_eV": {"reaction": "8 CH4(g) + H2O(g) → CCHCHCCCH2CH2CO* + 14 H2(g)", "rev-vdW-DF2": 6.65, "r²SCAN+rVV10": 7.39, "optB88-vdW": 6.72, "RPBE": 9.45, "range": "2.80 eV, 37% of their mean size (0.74 eV without RPBE)", "signs": "agree"}, "in_rev-vdW-DF2": {"bonded": "C to 3 Ir; C to 1 Ir (×2); C to 2 Ir; O to 1 Ir", "bonds_to_the_slab_Å": {"C1–Ir(s)": [2.05, 2.11, 2.18], "C6–Ir(s)": [1.99], "C7–Ir(s)": [2.06, 2.19], "C14–Ir(s)": [1.97], "O15–Ir(s)": [2.1]}, "own_bonds_Å": {"C1–C2": 1.44, "C2–C4": 1.39, "C4–C6": 1.41, "C6–C7": 1.43, "C7–C8": 1.51, "C8–C11": 1.53, "C11–C14": 1.51, "C14–O15": 1.27}, "bader_charge_e": -0.88, "bader_charges_e": {"C1": -0.38, "C2": 0.01, "C4": 0.01, "C6": -0.15, "C7": -0.22, "C8": 0.06, "C11": 0.03, "C14": 0.65, "O15": -1.04}, "work_function_eV": {"clean": 5.53, "with_it": 4.52}, "d_band_centre_of_the_bonded_atoms_when_clean_eV": -2.0, "largest_move_of_a_slab_atom_Å": 0.2, "wavenumbers_cm-1": "72 114 122 181 198 231 262 314 344 373 381 423 438 445 525 579 594 674 709 742 785 893 900 959 980 1035 1047 1122 1145 1168 1209 1254 1277 1297 1376 1389 1413 1420 1430 2917 2945 2974 2994 3010 3028", "poses_and_their_eV_above_it_on_the_structures_mesh": [["C to 3 Ir; C to 1 Ir (×2); C to 2 Ir; O to 1 Ir", 0.0], ["C to 3 Ir; C to 1 Ir (×3); C to 2 Ir (×2)", 0.02], ["C to 3 Ir; C to 1 Ir (×3); C to 2 Ir (×2); O to 1 Ir", 0.05], ["C to 2 Ir (×3); C to 1 Ir; O to 1 Ir", 0.15]], "structure_Å": "C1 0.00 0.00 0.49; C2 0.21 0.60 1.78; H3 -0.30 0.08 2.59; C4 0.96 1.71 2.15; H5 0.97 1.95 3.22; C6 1.67 2.56 1.29; C7 2.50 3.69 1.57; C8 3.04 4.10 2.92; H9 2.26 4.00 3.70; H10 3.35 5.15 2.89; C11 4.25 3.21 3.23; H12 3.92 2.25 3.67; H13 4.96 3.66 3.94; C14 4.95 2.84 1.94; O15 6.00 2.12 2.03; Ir(s) 1.31 -0.11 -1.16; Ir(s) -2.12 -0.20 0.03; Ir(s) -0.11 -2.00 0.03; Ir(s) 1.68 2.46 -0.70; Ir(s) 4.15 3.24 0.19; Ir(s) 2.01 5.02 0.07; Ir(s) 6.28 1.49 0.04"}, "run_times": ["a search for a fragment's poses with the learned potential PET-MAD (87 atoms): 861 s on 16 vCPUs (AMD EPYC).", "relaxations with a learned potential, and not DFT (87 atoms): 27 s on one shared H100.", "rev-vdW-DF2 relaxation of a slab, 6 runs (72 to 87 atoms): 37 to 218 s each on 16 vCPUs (AMD EPYC, Intel Xeon).", "rev-vdW-DF2 single point on a slab, with a search for lower electronic states, 4 runs (72 to 87 atoms): 23 to 790 s each on 16 vCPUs (AMD EPYC, Intel Xeon).", "r²SCAN+rVV10 single point on a slab, with a search for lower electronic states, 2 runs (72 to 87 atoms): 120 to 276 s each on 16 vCPUs (AMD EPYC, Intel Xeon).", "optB88-vdW single point on a slab, with a search for lower electronic states, 2 runs (72 to 87 atoms): 48 to 79 s each on 16 vCPUs (AMD EPYC).", "RPBE single point on a slab, with a search for lower electronic states, 2 runs (72 to 87 atoms): 37 to 153 s each on 16 vCPUs (AMD EPYC, Intel Xeon).", "rev-vdW-DF2 force constants of an adsorbate by finite differences in the DFT code, 3 runs (87 atoms): 535 to 1,083 s each on 16 vCPUs (AMD EPYC, Intel Xeon)."]}